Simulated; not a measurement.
{"formula": "Zn2Ti2SnO7", "space_group": "Cmcm", "property": "effective masses", "method": {"name": "r²SCAN without spin–orbit coupling or phonons, as the bare bands' conductivity masses, averaged over each edge's carriers at 300 K", "program": "The DFT code and BoltzTraP2 26.3.1", "known_error": "In our tests against HSE06 with spin–orbit coupling, r²SCAN's mean masses were 8% off for the electrons of 12 semiconductors and 13% off for the holes of nine, which were mostly too light."}, "notes": ["A carrier's mass is the harmonic mean over directions.", "The distance to the next band is the least at one k-point, among the states within 0.1 eV of the edge.", "Coordinates of k are in the reciprocal axes of the conventional cell.", "The remaining notes are on the crystal's structure and ground state.", "The gap in r²SCAN is typically 20 to 30% too narrow, by our tests."], "structure": {"cell": {"a": 14.017, "b": 7.145, "c": 6.522}, "sites": [["Zn", "8e", 0.1945, 0, 0], ["Ti", "8g", 0.1162, 0.3653, 0.25], ["Sn", "4c", 0, 0.8146, 0.25], ["O", "4c", 0, 0.5113, 0.25], ["O", "8g", 0.2301, 0.4868, 0.25], ["O", "16h", 0.1136, 0.2233, 0.0238]], "relaxed_in": "r²SCAN", "starting_structure": "a calculated one from the Alexandria database"}, "values": {"electron_mass_mₑ": 2.1, "electron_masses_by_direction_mₑ": {"along c": 1.3, "along b": 2.2, "along a": 5.1}, "electron_density_of_states_mass_mₑ": 2.6, "effective_density_of_conduction_states_at_300_K_per_cm3": 1e+20, "conduction_bottom_at": "zone-boundary point k = (1, 0, 0)", "distance_to_the_next_conduction_band_eV": 0.07, "hole_mass_mₑ": 2.6, "hole_masses_by_direction_mₑ": {"along b": 1.7, "along c": 1.9, "along a": 24}, "hole_density_of_states_mass_mₑ": 4.3, "effective_density_of_valence_states_at_300_K_per_cm3": 2.2e+20, "valence_top_at": "near k = (0, 0.45, 0)", "distance_to_the_next_valence_band_eV": 0.32}, "ground_state": {"method": "r²SCAN", "program": "dft", "energy_above_hull_meV_per_atom": 112, "magnetic_order": "none"}, "run_times": {"this_property": ["r²SCAN single point with band energies, 5 runs (24 atoms, 36 k-points): from 9 s (bands at 36 k-points) to 34 s (bands at 320 k-points) on 16 vCPUs, summing to 2.0 min.", "r²SCAN single point with band energies (24 atoms, 36 k-points, bands at 2 k-points): 12 s on 4 vCPUs (AMD EPYC).", "BoltzTraP2, band interpolation and Boltzmann transport (24 atoms, 7 bands, 449 irreducible k-points): 5 s on 4 vCPUs (AMD EPYC).", "Together these used 33 vCPU-minutes."]}}